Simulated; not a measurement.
{"formula": "ThMgSi2", "space_group": "I4_1/amd", "property": "Bader charges", "method": {"name": "r²SCAN, with Bader's analysis of the density", "program": "our DFT code", "known_error": "In our tests on over 100 crystals, our DFT code's and VASP's mean charges of an element differed by 0.01 e in the median, and by about 0.3 e at most, in perchlorates, where our DFT code's match a calculation with all the electrons."}, "notes": ["Sites are numbered by element in the order of the structure's list, and are given only where an element's atoms differ by 0.05 e or more.", "A Bader charge is not an oxidation state: in a salt it's usually smaller, and in an alloy it also counts how the atoms share the space.", "Our own script averages the atoms' charges, and gives any maximum of the density on a bond between two like atoms of a non-metal or metalloid to those atoms.", "Electrons between the atoms, as in an electride, count as an atom's unless the density has a maximum there.", "The values leave out spin–orbit coupling."], "structure": {"origin_choice": 2, "cell": {"a": 4.196, "c": 37.532}, "sites": [["Th", "8e", 0, 0.25, 0.296], ["Mg", "8e", 0, 0.25, 0.1251], ["Si", "8e", 0, 0.25, 0.7641], ["Si", "8e", 0, 0.25, 0.8268]], "relaxed_in": "r²SCAN", "starting_structure": "a calculated one, made by putting other elements into a structure from the Materials Project or the Crystallography Open Database and relaxing it with the learned potential PET-OMat"}, "values": {"mean_charges_e": {"Th": 1.61, "Mg": 1.39, "Si": -1.5}, "charges_of_unlike_sites_e": {"Si1": -0.85, "Si2": -2.14}, "mean_basin_volumes_Å3": {"Th": 23.8, "Mg": 7.9, "Si": 25.5}}, "ground_state": {"method": "r²SCAN", "program": "our DFT code", "energy_above_hull_meV_per_atom": 0, "magnetic_order": "none"}, "run_times": {"this_property": ["Our DFT code, r²SCAN single point with Bader charges (16 atoms, 288 k-points): 21 s on 4 vCPUs (AMD EPYC)."]}}